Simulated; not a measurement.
{"formula": "K6I5Br", "space_group": "C2/m", "property": "Bader charges", "method": {"name": "r²SCAN+rVV10, with Bader's analysis of the density", "program": "our DFT code", "known_error": "In our tests on over 100 crystals, our DFT code's and VASP's mean charges of an element differed by 0.01 e in the median, and by about 0.3 e at most, in perchlorates, where our DFT code's match a calculation with all the electrons."}, "notes": ["A Bader charge is not an oxidation state: in a salt it's usually smaller, and in an alloy it also counts how the atoms share the space.", "Our own script averages the atoms' charges, and gives any maximum of the density on a bond between two like atoms of a non-metal or metalloid to those atoms.", "The values leave out spin–orbit coupling.", "The remaining notes are on the crystal's structure and ground state.", "The gap of a halide in r²SCAN+rVV10 is typically 25 to 35% too narrow, by our tests.", "With spin–orbit coupling a gap in r²SCAN+rVV10 is usually too narrow, so it needn't be nearer the real one than the gap without."], "structure": {"cell": {"a": 8.491, "b": 14.701, "c": 8.487, "beta": 109.5}, "sites": [["K", "4i", 0.2604, 0, 0.7451], ["K", "8j", 0.2417, 0.3392, 0.7429], ["I", "2a", 0, 0, 0], ["I", "4g", 0, 0.3299, 0], ["I", "4h", 0, 0.1661, 0.5], ["Br", "2d", 0, 0.5, 0.5]], "relaxed_in": "r²SCAN+rVV10", "starting_structure": "a calculated one from the Alexandria database"}, "values": {"mean_charges_e": {"K": 0.83, "I": -0.82, "Br": -0.85}, "mean_basin_volumes_Å3": {"K": 22.8, "I": 62.1, "Br": 51.4}}, "ground_state": {"method": "r²SCAN+rVV10", "program": "our DFT code", "energy_above_hull_meV_per_atom": 4, "magnetic_order": "none"}, "run_times": {"this_property": ["Our DFT code, r²SCAN+rVV10 single point with Bader charges (12 atoms, 100 k-points): 25 s on 16 vCPUs (Intel Xeon)."]}}